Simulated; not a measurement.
{"formula": "W3MoS8", "space_group": "P-6m2", "property": "spin–orbit splittings at the band edges", "method": {"name": "r²SCAN with spin–orbit coupling", "program": "dft", "known_error": "In our tests on 11 semiconductors with no atom heavier than tellurium, r²SCAN's split-off energies were typically 5% under the measured ones (in Carrier and Wei, arXiv:cond-mat/0403409), while its gaps are usually too narrow, and its spin splittings have had only one test against measurement (Sakano et al., arXiv:1205.3005)."}, "notes": ["The bands, and so the gap, were made self-consistent with spin–orbit coupling, with no atom moved.", "Coordinates of k are in the reciprocal axes of the conventional cell."], "caution": "The crystal's structure or ground state is in some doubt; see the notes after the results.", "values": {"r²SCAN_gap_without_the_coupling_eV": 0.95, "r²SCAN_gap_with_the_coupling_eV": 0.93, "valence_top_at": "Γ", "conduction_bottom_at": "near k = (0.33, 0.33, 0.04)", "valence_spin_splitting_meV": 0, "valence_spin_splitting_coefficient_α_eV_Å": "under 0.05", "conduction_spin_splitting_meV": 3}, "measured": ["Measured on Mo0.25W0.75S2 (alloy, P63/mmc): band gap 2.27 eV (1 layer, 300 K, scanning tunnelling spectroscopy).", "Measured on Mo0.25W0.75S2 (alloy, P63/mmc): optical gap 1.9 eV (1 layer, reflectance contrast at room temperature)."], "structure": {"cell": {"a": 3.171, "c": 24.954}, "sites": [["W", "1a", 0, 0, 0], ["W", "2h", "1/3", "2/3", 0.2503], ["Mo", "1b", 0, 0, 0.5], ["S", "2g", 0, 0, 0.1877], ["S", "2g", 0, 0, 0.3129], ["S", "2h", "1/3", "2/3", 0.0626], ["S", "2h", "1/3", "2/3", 0.4376]], "relaxed_in": "r²SCAN+rVV10", "starting_structure": "an ordered model of a disordered alloy, made by putting other elements into a structure from the Materials Project or the Crystallography Open Database and relaxing it with the learned potential PET-OMat"}, "ground_state": {"method": "r²SCAN+rVV10", "program": "dft", "energy_above_hull_meV_per_atom": 0, "magnetic_order": "none"}, "notes_on_the_results": {"notes": ["Without the coupling, neither edge is a threefold level that lies clear of the other bands, so no split-off energy is given.", "Spins at the valence edge: the band's two branches lie within 1 meV of each other. Near Γ they have no splitting that is linear in k, or one with a coefficient under 0.05 eV Å.", "Spins at the conduction edge: the band's two branches lie 2.7 meV apart. The edge is a valley away from the k-points at which time reversal makes them meet, so it has no linear coefficient.", "The remaining notes are on the crystal's structure and ground state.", "At its size, the gap in r²SCAN+rVV10 is typically 20 to 40% too narrow, by our tests, and can be under half the real one."]}, "run_times": {"this_property": ["r²SCAN single point, 2 runs (12 atoms): 8 s (49 k-points) and 18 s (288 k-points) on 4 vCPUs (AMD EPYC).", "r²SCAN single point with band energies (12 atoms, 200 k-points, bands at 91 k-points): 10 s on 16 vCPUs (AMD EPYC).", "r²SCAN single point with band energies (12 atoms, 200 k-points, bands at 13 k-points): 16 s on 4 vCPUs (AMD EPYC).", "r²SCAN+SOC single point with band energies (12 atoms, 162 k-points, with a search for the band edges over many further k-points): 31 s on 16 vCPUs (AMD EPYC).", "Together these used 14 vCPU-minutes."]}}